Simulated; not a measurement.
{"formula": "Hf(H2PO4)(PO4)·2H2O", "space_group": "P2_1", "property": "effective masses", "method": {"name": "r²SCAN+rVV10 without spin–orbit coupling or phonons, as the bare bands' conductivity masses, averaged over each edge's carriers at 300 K", "program": "The DFT code and BoltzTraP2 26.3.1"}, "notes": ["The layers lie in the ab plane.", "A carrier's mass is the harmonic mean over directions.", "The distance to the next band is the least at one k-point, among the states within 0.1 eV of the edge.", "Values are capped at 50 mₑ. A heavier mass is only rough, and the interpolation's noise can make it far too light.", "Coordinates of k are in the reciprocal axes of the conventional cell.", "The remaining notes are on the crystal's structure and ground state.", "The gap in r²SCAN+rVV10 is typically 20 to 30% too narrow, by our tests."], "caution": "Some of these results are doubtful; see the notes after them.", "structure": {"cell": {"a": 5.355, "b": 6.568, "c": 12.217, "beta": 100.97}, "sites": [["Hf", "2a", 0.1819, -0.0028, 0.3701], ["H", "2a", -0.0567, 0.1453, 0.9717], ["H", "2a", 0.0057, 0.0756, 0.0953], ["H", "2a", 0.1091, 0.4045, 0.1289], ["H", "2a", 0.168, 0.5719, 0.2223], ["H", "2a", 0.3554, 0.074, 0.0399], ["H", "2a", 0.5158, 0.9059, 0.8141], ["P", "2a", 0.2453, 0.4961, 0.4421], ["P", "2a", 0.3802, 0.5879, 0.8069], ["O", "2a", 0.0827, 0.5003, 0.5322], ["O", "2a", 0.1129, 0.5022, 0.7727], ["O", "2a", 0.0661, 0.1637, 0.0418], ["O", "2a", 0.1855, 0.6821, 0.3651], ["O", "2a", 0.186, 0.3077, 0.3689], ["O", "2a", 0.2131, 0.5244, 0.1529], ["O", "2a", 0.3548, 0.8238, 0.7952], ["O", "2a", 0.4655, 0.5287, 0.9324], ["O", "2a", 0.4298, 0.0042, 0.259], ["O", "2a", 0.4733, -0.0029, 0.5027]], "relaxed_in": "r²SCAN+rVV10", "starting_structure": "a calculated one from the Materials Project"}, "values": {"electron_mass_mₑ": 3.9, "electron_masses_by_direction_mₑ": {"along a": 1.8, "along b": 5.1, "normal to the ab plane": "over 50"}, "electron_mass_within_layers_mₑ": 2.7, "electron_density_of_states_mass_mₑ": 6.6, "effective_density_of_conduction_states_at_300_K_per_cm3": 4.3e+20, "conduction_bottom_at": "near k = (0, 0.27, 0.5)", "distance_to_the_next_conduction_band_eV": 0.0, "hole_mass_mₑ": 6.7, "hole_masses_by_direction_mₑ": {"along b": 2.5, "along a": 19, "normal to the ab plane": "over 50"}, "hole_mass_within_layers_mₑ": 4.5, "hole_density_of_states_mass_mₑ": 8.1, "effective_density_of_valence_states_at_300_K_per_cm3": 5.8e+20, "valence_top_at": "zone-boundary point k = (0, 0, 0.5)", "distance_to_the_next_valence_band_eV": 0.02}, "ground_state": {"method": "r²SCAN+rVV10", "program": "dft", "energy_above_hull_meV_per_atom": 12, "magnetic_order": "none"}, "notes_on_the_results": {"notes": ["Electrons, whose edge lies at a point near k = (0, 0.27, 0.5): 1.82 mₑ along a, 5.11 along b and 58 normal to the ab plane, with a harmonic mean of 3.94. Within the layers the mass runs from 1.82 mₑ along a to 5.11 along b, with a harmonic mean of 2.69. Their density-of-states mass, with all bands and valleys, is 6.65 mₑ. At the edge's own wavevector, the next band lies 0.07 eV higher. Among the states within 0.1 eV of the edge, that vertical distance falls to zero.", "Holes, whose edge lies at the zone-boundary point k = (0, 0, 0.5): 2.55 mₑ along b, 18.8 along a and 6200 normal to the ab plane, with a harmonic mean of 6.74. Within the layers the mass runs from 2.55 mₑ along b to 18.8 along a, with a harmonic mean of 4.50. Their density-of-states mass, with all bands and valleys, is 8.09 mₑ. At the edge's own wavevector, the next band lies 0.16 eV lower. Among the states within 0.1 eV of the edge, that vertical distance falls to about 0.02 eV.", "HSE06 puts the conduction bottom at Γ, so the electrons' masses may differ from these.", "HSE06 puts the valence top at Γ, so the holes' masses may differ from these."], "on_the_method": {"known_error": "We have no test on bands as narrow as its electrons' and holes', whose masses depend strongly on the functional, and whose real carriers often hop as small polarons."}}, "run_times": {"this_property": ["r²SCAN+rVV10 single point with band energies, 6 runs (38 atoms, 24 k-points): from 10 s (bands at 2 k-points) to 89 s (bands at 320 k-points) on 16 vCPUs (AMD EPYC), summing to 5.8 min.", "BoltzTraP2, band interpolation and Boltzmann transport (38 atoms, 11 bands, 555 irreducible k-points): 8 s on 4 vCPUs (AMD EPYC).", "Together these used 94 vCPU-minutes."]}}